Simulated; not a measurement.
{"property": "how strain changes a point defect's energies", "host": "rock-salt ZrN", "formula": "ZrN", "defect": "Sb on a site of Zr", "symbol": "Sb_Zr", "method": "Plane-wave PAW DFT, in a supercell of 128 sites with 6×6×6 k-points, Methfessel–Paxton smearing of 0.2 eV and the defect's own symmetry, at 0 K and without vibrations, dispersion or spin–orbit coupling. It started on that site and was rattled and relaxed, and no other site was searched. PBEsol relaxed the atoms to 0.005 eV/Å without strain, and to 0.01 at each strain of the series. r²SCAN and RPBE each moved the atoms again, without strain. Each method has its own lattice and elastic constants, and its cutoff's middle is 510 eV in PBEsol, 570 eV in r²SCAN and 510 eV in RPBE. Each relaxed cell was searched for lower electronic states of that symmetry. A strained one starts from the unstrained structure and magnetic order, so another form may come lower under strain. Dipoles come from the stress less the perfect supercell's, averaged over the defect's own symmetry.", "known_error": "On about 4×4×4 k-points the main method (PBEsol, or RPBE in Fe, Co and Ni) missed 63 measured volumes of solutes and vacancies in elemental metals by just over 25% of their mean size on average, with every clear sign right, which narrowly fails a mark that was set beforehand. It was worst in iron and for both vacancies that were checked, whose contractions came out about twice the measured ones. No compound was checked. The series' departures from straight lines depend on the k-mesh, and are unsure.", "definitions": "Strain and stress are positive in tension. The conventional cell's a lies along x and its b in the plane of x and y, and tensors are listed as xx, yy, zz, yz, xz and xy. The elastic dipole is minus the formation energy's slope in the strain, with the atoms' chemical potentials fixed. The relaxation volume is that energy's slope in the pressure, where 1 Å³ is 6.24 meV/GPa. It's the crystal's change of volume at a fixed number of sites. An atom's listed neighbours are only its nearest, and may leave out bonds that are over about a tenth longer. Under biaxial strain the crystal is a film on the named plane with a free face, and under uniaxial stress a bar along the named direction with free sides, both by linear elasticity.", "notes": [], "host_crystal": {"space_group": "Fm-3m", "a_b_c_Å": {"PBEsol": [4.552, 4.552, 4.552], "r²SCAN": [4.586, 4.586, 4.586], "RPBE": [4.619, 4.619, 4.619]}, "volume_per_atom_Å3": {"PBEsol": 11.79, "r²SCAN": 12.06, "RPBE": 12.32}, "bulk_modulus_GPa": {"PBEsol": 269, "r²SCAN": 262, "RPBE": 237}, "elastic_constants_in_PBEsol_GPa": {"C11": 582, "C12": 112, "C44": 124}}, "structure_in_PBEsol": {"point_group_within_0.04_Å": "m-3m", "in_words": "One Sb has 6 N at 2.31 Å, and lies on a site of Zr, which in the perfect crystal has 6 neighbours at a mean 2.28 Å.", "nearest_atoms_Å": ["Sb 0.00 0.00 0.00", "N 2.31 0.00 0.00", "N 0.00 0.00 -2.31", "N 0.00 0.00 2.31", "N 0.00 -2.31 0.00", "N 0.00 2.31 0.00", "N -2.31 0.00 0.00"]}, "Bader_charges_and_volumes_in_PBEsol": "Sb +1.54 e and 13.7 Å³; the perfect host's N -1.87 e and 12.0 Å³; the perfect host's Zr +1.87 e and 11.6 Å³", "elastic_dipole_eV": {"PBEsol": [8.9, 8.9, 8.9, 0.0, 0.0, 0.0], "r²SCAN": [8.9, 8.9, 8.9, 0.0, 0.0, 0.0], "RPBE": [8.9, 8.9, 8.9, 0.0, 0.0, 0.0]}, "relaxation_volume_Å3": {"PBEsol": 5.3, "r²SCAN": 5.4, "RPBE": 6.0}, "slopes_of_the_formation_energy": {"meV_per_%_of_biaxial_strain": {"(0 0 1)": {"PBEsol": -144, "r²SCAN": -140, "RPBE": -139}}, "meV_per_%_of_strain_under_uniaxial_stress": {"[1 0 0]": {"PBEsol": -60, "r²SCAN": -58, "RPBE": -57}}}, "agreement_of_the_methods": "Each of the defect's volumes and slopes has 3 methods. Of the 3 that aren't close to zero, they agree on every sign, and their range is a median 5% of the largest size.", "series_in_PBEsol": {"hydrostatic_pressure": {"volume_change_%": [-1.5, 0.0, 1.5], "pressure_GPa": [4.17, 0.0, -3.89], "defect": {"change_in_formation_energy_meV": [133, 0, -134], "mean_distance_from_Sb_to_its_6_nearest_N_Å": [2.293, 2.31, 2.326]}}, "biaxial_strain_on_(0 0 1)": {"strain_%": [-2.0, -1.0, 0.0, 1.0, 2.0], "stress_GPa": [-14.84, -6.95, 0.0, 6.1, 11.43], "volume_change_per_unit_strain": 1.61, "defect": {"change_in_formation_energy_meV": [280, 142, 0, -145, -292], "mean_distance_from_Sb_to_its_6_nearest_N_Å": [2.273, 2.292, 2.31, 2.327, 2.344]}}, "uniaxial_stress_along_[1 0 0]": {"strain_%": [-1.0, 0.0, 1.0], "stress_GPa": [-5.77, 0.0, 5.15], "volume_change_per_unit_strain": 0.68, "defect": {"change_in_formation_energy_meV": [59, 0, -61], "mean_distance_from_Sb_to_its_6_nearest_N_Å": [2.302, 2.31, 2.317]}}}, "run_times": ["PBEsol relaxation, in the DFT code (128 atoms): 195 s on 32 vCPUs (AMD EPYC).", "PBEsol relaxation and search for lower states of the perfect supercell, in the DFT code (128 atoms): 114 s on 32 vCPUs (Intel Xeon).", "PBEsol relaxation and search for lower states, in the DFT code (128 atoms): 383 s on 32 vCPUs (AMD EPYC).", "PBEsol relaxations and searches for lower states under strain of the perfect supercell, in the DFT code, 3 runs (128 atoms): 236 to 870 s each on 32 vCPUs (AMD EPYC, Intel Xeon).", "PBEsol relaxations and searches for lower states under strain, in the DFT code, 3 runs (128 atoms): 577 to 3,182 s each on 32 vCPUs (Intel Xeon).", "r²SCAN relaxation and search for lower states of the perfect supercell, in the DFT code (128 atoms): 167 s on 32 vCPUs (Intel Xeon).", "r²SCAN relaxation and search for lower states, in the DFT code (128 atoms): 267 s on 32 vCPUs (AMD EPYC).", "RPBE relaxation and search for lower states of the perfect supercell, in the DFT code (128 atoms): 165 s on 32 vCPUs (Intel Xeon).", "RPBE relaxation and search for lower states, in the DFT code (128 atoms): 199 s on 32 vCPUs (Intel Xeon)."]}